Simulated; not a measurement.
{"material": "amorphous SiO₂/largely crystalline HfO₂ with an oxide layer of 75% Al and 25% Ga", "family": "dipole layers between amorphous silica and largely crystalline hafnia", "design": {"dopant": "Ga", "codopant": "Al", "share": 75}, "added_cations_1e14_per_cm2": {"Al": 5.44, "Ga": 1.81}, "method": "Learned potentials made this structure. NEP89 quenched the two films, and PET-MAD relaxed them, and then, with every mass set to 25 u, melted the middle of the stack at 5000 K, held it at 3200 K for 4.5 ps, cooled it to 1400 K in 9 ps and then to 100 K, and relaxed it. r²SCAN at 500 eV (PAW, Γ point, dipole correction) then relaxed it for up to 12 steps, towards 0.12 eV/Å. Atoms tagged 0 stayed where the potentials put them, and those tagged 2 moved as one body. The undoped stacks' and crystalline oxides' values were calculated beforehand in the DFT code, with the same PAW files. A threshold shift is the vacuum step of a blank, which is the same stack with a layer of HfO₂, less this stack's.", "check_against_measurements": "This method missed its check: for six elements, differences between mean shifts were 0.32 V off, where 0.25 was allowed and predicting no change gives 0.44. That supports a large change's direction, and not its size. The other quantities are unchecked. Measured with Al alone, in other stacks: +40 mV for each 10¹⁴/cm² (Suarez-Segovia et al., IEEE Electron Device Letters), and +0.12 V for 0.56 nm of its oxide (Zheng et al., IEEE Transactions on Electron Devices, 2022). No measured shift was compared for Ga.", "limits": "There is no silicon channel, gate metal or fixed charge, and the layer was put at the interface by hand. The potentials have no explicit long-range electrostatics. PET-MAD's energies favour large dipoles more than r²SCAN's do, so it probably exaggerates differences between layers. The slab's free faces can set its gap. The melt's height is fixed by an assumed volume for each oxide, which the added thickness mostly repeats.", "note": "This is one small glass. Its step scatters from glass to glass by 0.6 to 1.2 V, depending on the layer, so only the mean of many is a prediction. A state's shares are as the DFT code divides it among the atoms, and another division would give other shares.", "zero_of_the_shifts": "The blank only adds HfO₂ to HfO₂, which should shift nothing, yet its vacuum step lies 0.26 ± 0.05 V from that of the stack with no layer, for an unknown cause. So the zero of these shifts is unsure by about that much, and those from the blank were mostly more negative than the measured ones.", "threshold_shift_of_all_cells_V": {"mean": 0.193, "standard_error": 0.076, "cells": 128, "mean_from_the_stack_with_no_layer": 0.458}, "r2SCAN": {"vacuum_step_hafnia_less_silica_eV": -2.335, "slab_gap_eV": 3.752, "highest_filled_state_shares": {"O": 0.95, "Si": 0.02, "Hf": 0.0, "Al": 0.03, "Ga": 0.0}, "lowest_empty_state_shares": {"O": 0.4, "Si": 0.0, "Hf": 0.59, "Al": 0.0, "Ga": 0.01}, "threshold_shift_V": 0.645, "largest_force_left_eV_per_angstrom": 0.092, "dopants": {"Al": {"effective_coordination_number": 4.29, "oxygen_bond_angstrom": 1.804, "share_of_its_oxygens_on_Si": 0.18, "share_of_its_oxygens_on_Hf": 0.73}, "Ga": {"effective_coordination_number": 3.78, "oxygen_bond_angstrom": 1.862, "share_of_its_oxygens_on_Si": 0.25, "share_of_its_oxygens_on_Hf": 0.62}}, "Si_O_Si_bridges": 44, "oxygens_on_one_Si": 8, "O_O_bonds": 0}, "structure_from_the_learned_potentials": {"cell_angstrom": [10.5, 10.5, 29.0], "elements": "O O O O O O O O O Si O O Si Si O Si Si Si O O O O O O O Si O O O O O Si O O O O O O O O O O Si Si Si O Si O O O Si O O O Si Si O O Si Si Si O Si O Si Si O O Si O Si Si O Hf O O O O O O O Hf Hf O O O Hf Hf O Hf O O O Hf Hf O Hf O O O Hf O O O O O O Hf O O O O Hf O O Hf O Hf Hf O O O O Hf O Hf O O O O O Hf O Hf Hf O Hf Hf O Hf O Hf O O Al O O O O O Al O Al Al O Al O O Ga O Al O Ga O", "tags": "10010001001010111010110111011000110111100011001000000010111011111011000022212112122111212112221111111212121121222111112212211211122222122122212211111111111111111111", "positions_angstrom": [[2.601, 2.686, 10.309], [7.977, 2.748, 7.099], [0.426, 9.484, 7.682], [2.804, 9.98, 12.977], [2.584, 2.646, 5.972], [4.185, 0.449, 6.433], [9.515, 9.741, 5.495], [1.515, 5.73, 10.027], [2.039, 4.202, 7.998], [7.746, 1.691, 8.295], [0.23, 9.626, 12.436], [6.371, 1.012, 7.838], [2.612, 1.188, 9.699], [0.568, 9.525, 6.055], [9.038, 4.454, 15.057], [5.301, 5.156, 9.952], [1.678, 5.849, 11.623], [9.56, 9.828, 8.469], [6.392, 10.2, 10.539], [1.297, 8.131, 5.558], [8.585, 6.034, 10.4], [4.129, 0.673, 9.862], [8.597, 4.931, 5.858], [8.756, 8.066, 12.027], [7.573, 2.024, 9.868], [3.39, 3.403, 11.506], [0.085, 3.268, 6.47], [8.143, 5.717, 12.979], [5.448, 6.408, 10.995], [8.351, 9.051, 7.714], [9.152, 0.88, 8.299], [5.559, 10.349, 7.091], [3.845, 2.405, 12.766], [0.165, 6.142, 12.168], [2.138, 6.81, 7.734], [1.643, 0.338, 10.67], [9.688, 9.34, 9.977], [6.422, 1.953, 12.088], [2.307, 4.425, 12.162], [9.245, 4.48, 8.442], [2.243, 1.184, 8.124], [7.773, 6.522, 7.809], [9.057, 6.486, 11.882], [4.383, 7.473, 11.698], [9.147, 3.828, 6.933], [1.614, 5.299, 5.675], [5.393, 1.834, 13.316], [8.038, 7.598, 5.472], [1.598, 0.23, 5.722], [6.657, 4.666, 9.069], [1.607, 3.85, 6.48], [4.051, 5.562, 8.992], [10.165, 6.702, 6.838], [6.602, 9.758, 5.951], [7.212, 0.996, 11.081], [1.216, 6.734, 6.398], [1.142, 1.497, 13.089], [4.901, 8.058, 13.076], [4.986, 9.806, 9.848], [2.69, 1.112, 6.555], [8.115, 5.807, 14.61], [2.853, 6.902, 11.925], [9.391, 9.473, 11.562], [4.197, 8.64, 10.585], [1.519, 0.1, 12.301], [8.066, 5.465, 8.989], [4.779, 3.95, 10.911], [8.496, 0.308, 11.798], [8.619, 6.443, 6.436], [5.19, 9.317, 8.323], [2.451, 5.576, 8.746], [8.099, 9.102, 6.102], [5.608, 3.925, 21.71], [4.138, 7.425, 23.098], [2.843, 2.178, 23.473], [7.069, 0.359, 18.138], [5.285, 9.175, 23.523], [4.649, 7.475, 17.803], [0.414, 4.46, 17.573], [8.138, 3.926, 21.52], [4.433, 4.955, 16.503], [6.725, 5.675, 22.001], [1.474, 2.178, 21.998], [1.794, 2.103, 19.846], [7.432, 4.305, 17.662], [1.869, 5.505, 19.784], [1.475, 9.177, 21.996], [0.54, 4.504, 15.57], [0.036, 2.175, 23.524], [3.175, 0.341, 19.464], [0.672, 6.411, 15.521], [2.844, 9.18, 23.47], [2.842, 5.681, 23.472], [4.138, 0.425, 23.1], [8.296, 4.14, 19.437], [4.439, 2.08, 19.608], [3.342, 3.794, 19.502], [3.814, 9.313, 15.574], [1.769, 7.438, 18.2], [4.234, 9.079, 19.68], [5.808, 9.082, 18.298], [2.888, 7.427, 21.513], [2.065, 0.259, 17.673], [5.283, 5.674, 23.523], [10.391, 9.428, 16.055], [8.092, 5.678, 23.477], [7.061, 2.266, 19.78], [7.154, 3.246, 15.816], [0.358, 3.927, 21.711], [6.922, 8.973, 19.929], [0.359, 7.427, 21.71], [0.036, 9.177, 23.523], [9.389, 7.426, 23.103], [3.438, 1.681, 15.545], [9.599, 2.563, 19.264], [5.841, 5.805, 17.454], [7.039, 5.778, 19.845], [0.534, 9.209, 18.199], [4.137, 3.924, 23.101], [8.138, 0.426, 21.519], [9.446, 9.246, 19.491], [8.094, 2.178, 23.478], [8.14, 7.425, 21.519], [0.778, 2.356, 18.031], [4.47, 5.398, 19.217], [6.726, 2.177, 22.003], [1.639, 9.449, 19.891], [8.241, 1.621, 15.733], [4.614, 0.287, 17.841], [2.888, 0.427, 21.514], [5.61, 0.427, 21.711], [9.391, 0.425, 23.102], [0.359, 0.426, 21.707], [1.473, 5.678, 21.997], [3.364, 7.18, 19.362], [5.285, 2.176, 23.528], [6.726, 9.176, 22.0], [8.564, 0.673, 19.408], [5.612, 7.426, 21.71], [9.388, 3.926, 23.105], [8.094, 9.179, 23.476], [8.361, 7.432, 19.341], [2.886, 3.927, 21.517], [0.035, 5.677, 23.526], [4.211, 9.45, 13.883], [2.707, 3.186, 17.7], [5.539, 2.657, 17.013], [9.609, 5.726, 19.54], [9.907, 7.411, 17.725], [6.775, 5.406, 15.434], [5.81, 1.691, 18.451], [0.458, 2.196, 16.006], [3.837, 3.342, 16.254], [3.448, 0.192, 16.461], [5.286, 0.337, 13.771], [0.579, 6.026, 18.514], [5.803, 2.949, 14.397], [2.367, 3.87, 14.968], [9.771, 0.716, 15.971], [7.144, 7.581, 17.731], [10.019, 7.675, 15.899], [10.045, 0.606, 17.933], [2.37, 2.222, 14.142], [8.616, 7.259, 15.035]]}, "structure_after_r2SCAN": {"cell_angstrom": [10.5, 10.5, 29.0], "elements": "O O O O O O O O O Si O O Si Si O Si Si Si O O O O O O O Si O O O O O Si O O O O O O O O O O Si Si Si O Si O O O Si O O O Si Si O O Si Si Si O Si O Si Si O O Si O Si Si O Hf O O O O O O O Hf Hf O O O Hf Hf O Hf O O O Hf Hf O Hf O O O Hf O O O O O O Hf O O O O Hf O O Hf O Hf Hf O O O O Hf O Hf O O O O O Hf O Hf Hf O Hf Hf O Hf O Hf O O Al O O O O O Al O Al Al O Al O O Ga O Al O Ga O", "tags": "10010001001010111010110111011000110111100011001000000010111011111011000022212112122111212112221111111212121121222111112212211211122222122122212211111111111111111111", "positions_angstrom": [[2.602, 2.651, 10.34], [7.977, 2.748, 7.099], [0.426, 9.484, 7.682], [2.836, 9.91, 12.977], [2.584, 2.646, 5.972], [4.185, 0.449, 6.433], [9.515, 9.741, 5.495], [1.537, 5.716, 10.041], [2.039, 4.202, 7.998], [7.746, 1.691, 8.295], [0.25, 9.607, 12.442], [6.371, 1.012, 7.838], [2.622, 1.165, 9.7], [0.568, 9.525, 6.055], [9.143, 4.414, 15.053], [5.302, 5.142, 9.945], [1.715, 5.833, 11.632], [9.56, 9.828, 8.469], [6.423, 10.195, 10.522], [1.297, 8.131, 5.558], [8.604, 6.024, 10.401], [4.139, 0.654, 9.87], [8.597, 4.931, 5.858], [8.777, 8.056, 12.027], [7.583, 2.032, 9.867], [3.409, 3.377, 11.517], [0.085, 3.268, 6.47], [8.216, 5.696, 12.987], [5.472, 6.373, 11.002], [8.351, 9.051, 7.714], [9.152, 0.88, 8.299], [5.559, 10.349, 7.091], [3.893, 2.396, 12.79], [0.204, 6.146, 12.173], [2.138, 6.81, 7.734], [1.667, 0.302, 10.678], [9.704, 9.328, 9.976], [6.448, 1.931, 12.083], [2.328, 4.404, 12.178], [9.245, 4.48, 8.442], [2.243, 1.184, 8.124], [7.773, 6.522, 7.809], [9.098, 6.48, 11.871], [4.428, 7.444, 11.714], [9.147, 3.828, 6.933], [1.614, 5.299, 5.675], [5.436, 1.803, 13.316], [8.038, 7.598, 5.472], [1.598, 0.23, 5.722], [6.657, 4.666, 9.069], [1.607, 3.85, 6.48], [4.051, 5.562, 8.992], [10.165, 6.702, 6.838], [6.602, 9.758, 5.951], [7.242, 0.986, 11.066], [1.216, 6.734, 6.398], [1.214, 1.445, 13.124], [4.956, 8.005, 13.1], [5.007, 9.793, 9.852], [2.69, 1.112, 6.555], [8.229, 5.772, 14.61], [2.898, 6.875, 11.936], [9.414, 9.463, 11.558], [4.251, 8.622, 10.615], [1.559, 0.054, 12.306], [8.066, 5.465, 8.989], [4.78, 3.926, 10.894], [8.522, 0.301, 11.794], [8.619, 6.443, 6.436], [5.19, 9.317, 8.323], [2.451, 5.576, 8.746], [8.099, 9.102, 6.102], [5.833, 3.874, 21.731], [4.363, 7.374, 23.118], [3.067, 2.127, 23.493], [7.236, 0.318, 18.163], [5.51, 9.124, 23.544], [4.813, 7.433, 17.805], [0.582, 4.41, 17.566], [8.362, 3.875, 21.541], [4.544, 4.924, 16.493], [6.949, 5.624, 22.022], [1.699, 2.127, 22.018], [1.982, 2.052, 19.866], [7.582, 4.272, 17.668], [2.063, 5.443, 19.796], [1.7, 9.126, 22.016], [0.651, 4.463, 15.557], [0.261, 2.124, 23.545], [3.35, 0.288, 19.476], [0.798, 6.358, 15.51], [3.068, 9.129, 23.491], [3.066, 5.63, 23.492], [4.363, 0.374, 23.121], [8.462, 4.095, 19.438], [4.631, 2.018, 19.636], [3.542, 3.741, 19.516], [3.888, 9.26, 15.576], [1.942, 7.376, 18.226], [4.426, 9.029, 19.696], [5.987, 9.032, 18.314], [3.113, 7.376, 21.534], [2.23, 0.209, 17.695], [5.508, 5.623, 23.544], [10.504, 9.384, 16.086], [8.317, 5.627, 23.497], [7.241, 2.226, 19.789], [7.273, 3.196, 15.811], [0.583, 3.876, 21.732], [7.116, 8.932, 19.945], [0.584, 7.376, 21.731], [0.261, 9.126, 23.544], [9.614, 7.375, 23.124], [3.555, 1.642, 15.568], [9.775, 2.523, 19.289], [5.978, 5.765, 17.394], [7.247, 5.727, 19.898], [0.704, 9.154, 18.216], [4.362, 3.873, 23.122], [8.363, 0.376, 21.539], [9.628, 9.192, 19.5], [8.319, 2.127, 23.498], [8.364, 7.374, 21.539], [0.948, 2.322, 18.053], [4.663, 5.343, 19.217], [6.95, 2.126, 22.024], [1.832, 9.39, 19.906], [8.375, 1.587, 15.782], [4.78, 0.24, 17.84], [3.113, 0.376, 21.535], [5.835, 0.376, 21.732], [9.616, 0.374, 23.122], [0.584, 0.376, 21.728], [1.698, 5.627, 22.018], [3.548, 7.127, 19.363], [5.51, 2.124, 23.548], [6.951, 9.125, 22.021], [8.737, 0.625, 19.422], [5.837, 7.374, 21.73], [9.613, 3.875, 23.125], [8.318, 9.128, 23.496], [8.539, 7.377, 19.355], [3.11, 3.876, 21.537], [0.26, 5.626, 23.546], [4.251, 9.398, 13.88], [2.88, 3.142, 17.73], [5.68, 2.638, 17.042], [9.8, 5.671, 19.548], [10.09, 7.353, 17.732], [6.886, 5.371, 15.433], [5.976, 1.644, 18.457], [0.603, 2.14, 16.036], [3.95, 3.311, 16.247], [3.594, 0.146, 16.468], [5.307, 0.303, 13.762], [0.759, 5.961, 18.519], [5.894, 2.883, 14.423], [2.477, 3.82, 14.994], [9.909, 0.675, 16.01], [7.319, 7.533, 17.758], [10.162, 7.629, 15.902], [10.21, 0.562, 17.964], [2.447, 2.16, 14.178], [8.74, 7.207, 15.07]]}, "run_times": ["melt and quench of 2 cells with the learned potential PET-MAD, 64 runs (164 atoms): 2,020 to 6,448 s each on 4 vCPUs (AMD EPYC, Intel Xeon).", "r²SCAN relaxation, 128 runs (164 atoms): 102 to 666 s each on 16 vCPUs (AMD EPYC, Intel Xeon).", "HSE06 single point, 4 runs (164 atoms): 408 to 1,128 s each on 16 vCPUs (AMD EPYC, Intel Xeon)."]}